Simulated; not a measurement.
{"formula": "Sr2CuF6", "space_group": "I4/mmm", "property": "Bader charges", "method": {"name": "r²SCAN+U (U = 3 eV on Cu), with Bader's analysis of the density", "program": "our DFT code", "known_error": "In our tests on over 100 crystals, our DFT code's and VASP's mean charges of an element differed by 0.01 e in the median, and by about 0.3 e at most, in perchlorates, where our DFT code's match a calculation with all the electrons."}, "notes": ["A Bader charge is not an oxidation state: in a salt it's usually smaller, and in an alloy it also counts how the atoms share the space.", "Our own script averages the atoms' charges, and gives any maximum of the density on a bond between two like atoms of a non-metal or metalloid to those atoms.", "The remaining notes are on the crystal's structure and ground state.", "In our tests on five chlorides and bromides, the gap in r²SCAN with a U was up to 1.5 eV too narrow. We have tested no fluoride, whose gap may be several eV too narrow.", "r²SCAN+U can choose the wrong magnetic order, or give one to a crystal that really has none."], "caution": "The crystal's structure or ground state is in some doubt; see the notes after the results.", "structure": {"cell": {"a": 4.067, "c": 14.589}, "sites": [["Sr", "4e", 0, 0, 0.3449], ["Cu", "2a", 0, 0, 0], ["F", "4c", 0, 0.5, 0], ["F", "4d", 0, 0.5, 0.25], ["F", "4e", 0, 0, 0.1272]], "relaxed_in": "r²SCAN+U (U = 3 eV on Cu)", "starting_structure": "a calculated one from the Open Quantum Materials Database"}, "values": {"mean_charges_e": {"Sr": 1.74, "Cu": 1.42, "F": -0.82}, "mean_basin_volumes_Å3": {"Sr": 17.0, "Cu": 8.1, "F": 13.1}}, "ground_state": {"method": "r²SCAN+U", "program": "our DFT code", "energy_above_hull_meV_per_atom": 74, "magnetic_order": "antiferromagnetic"}, "notes_on_the_results": {"notes": ["The remaining notes are on the crystal's structure and ground state.", "Another structure of this formula, a measured one (COD 1534087) in space group Cmce, lies 71 meV per atom below the crystal."]}, "run_times": {"this_property": ["Our DFT code, r²SCAN+U single point with Bader charges (18 atoms, 200 k-points, spin-polarised): 32 s on 16 vCPUs (Intel Xeon)."]}}